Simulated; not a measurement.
{"film": "amorphous In–Ga–Zn oxide (In:Ga:Zn = 3:2:1)", "defect": "one H in an oxygen vacancy", "method": "Plane-wave PAW DFT in VASP 6.6.1, with the potentials In_d, Ga_d_GW, Zn, O and H, at 450 eV, in a periodic amorphous cell of about 72 metal atoms, made self-consistent at the one k-point (¼, ¼, ¼). Each run begins with a rough one in PBEsol, which in a charged cell gives a BRMIX warning, as it starts from neutral atoms. Every run is a single point at a structure that r²SCAN relaxed in our DFT code, in a cell that a learned potential had quenched. A defect's structure is a minimum from a search about one site. It needn't be the lowest there, nor its charge the stable one. The cell has one defect for about 100 O, and a uniform background cancels any charge. Its O are matched to the perfect film's by the least movement, which also names any vacant site, and a distance from the defect is from the nearest of that site and its H. r²SCAN and LAK are meta-GGAs, and HSE06 is a screened hybrid. A hyperfine coupling, as ESR or ENDOR sees it, is between the cell's one unpaired electron and a nucleus, with the atoms at rest, scalar relativity and no spin–orbit coupling. It has an isotropic (Fermi contact) part and a dipolar one, and its principal values include both. The core's polarisation is included for O, and left out for the metals. The nuclear g-factors are 5.586 for ¹H, −0.758 for ¹⁷O, 1.231 for ¹¹⁵In, 1.344 for ⁶⁹Ga and 0.350 for ⁶⁷Zn, from PySCF's table. An atom's spin is that within its own sphere, so the atoms' spins add up to less than one, and H's small sphere holds only about 37% of a neutral H atom's. The spread is the share of the atoms over which the spin lies, by the participation ratio of their spins' sizes. The pattern's standard deviation is that in field of all the ESR lines together, resolved splittings included, from the couplings of all the cell's In, Ga and H, taken as those isotopes, over all directions, at a g of 2 and in a much greater field. It isn't one line's width, and where one nucleus gives most of it, ESR may see separate lines. In, Ga and Zn count as bonded to O within 2.65, 2.35 and 2.5 Å, and to H within 2.45, 2.2 and 2.25, and H to O within 1.3.", "film's_making": "The film is modelled by 8 cubic, periodic and stoichiometric cells of 174 atoms, with no surface and no hydrogen of their own. A learned potential cooled each from a melt, at 10 K/ps from 1,900 to 700 K, at no pressure. r²SCAN relaxed the cells to zero pressure, though a cube keeps a shear stress of about 1 GPa, and aged them: it put a vacancy (neutral, and +2) or a proton at each O, or a hydride beside each metal atom, relaxed, undid that and relaxed again, and kept any form that was over 0.04 eV lower with no O–O or metal–metal bond. A wider search can still find lower ones. A sputtered or ALD film isn't made so, and its structure may differ.", "known_errors": "Such a form is almost never the stable one, and many sites have none. Of about 2,100, 99% lay over the mean of the two neighbouring charges in HSE06, and a neutral H atom by 1.7 to 3.2 eV. In eight small radicals in r²SCAN, each element's largest principal values were on average within 3% of those of PySCF with all electrons. In another, whose spin lies in a p orbital of O, r²SCAN's isotropic part there was 50% too large, and HSE06's 4%. At a Zn with spin in its d shell, the core's term that is left out can exceed the isotropic coupling. In six defects' cells in r²SCAN, four k-points moved the largest isotropic coupling by at most 3%, though in three the gap closed, so a larger cell, which wasn't tried, might not hold the electron so. LAK's and HSE06's values are at r²SCAN's structure, and would differ at their own. No second code has repeated a film.", "lab_check": "Against the largest principal values at ten nuclei, of interstitial Zn in ZnSe, H in CaF₂, muonium in MgO and the radicals ZnH, GaO and InO, HSE06's median miss was 5%, with eight within 30%, which passes our bars of 15% and three quarters. r²SCAN's was 5%, and LAK's 6%. But the only Ga and In among them, in GaO and InO, were 46 and 68% too small in HSE06, 30 and 44% in r²SCAN, and 10 and 12% in LAK. We found no measured coupling of a vacancy, or in a film.", "series": "Hyperfine couplings: single H atoms in oxygen vacancies in amorphous In–Ga–Zn oxide (In:Ga:Zn = 3:2:1)", "cell": {"name": "cell 8, site 85", "atoms_with_no_defect": "In36 Ga24 Zn12 O102", "side_Å": 13.08, "film's_density_g/cm³": 6.15}, "charge": "0", "hydrogen_is": "H on metal", "metals_about_the_vacant_site_in_the_perfect_film": "In4", "about_this_form": ["A wider search in r²SCAN has since found a lower form at this site and charge.", "This form is a separate and much higher structure, and not the next lower charge's form with one electron fewer.", "In r²SCAN this form's highest filled level lies over the conduction edge or within 0.3 eV of it, so in a larger cell the band may take its electrons."], "electrons": "one more than O²⁻, OH⁻, H⁻ and H₂ need", "spin's_spread": {"r²SCAN": 0.048, "LAK": 0.045, "HSE06": 0.042}, "atom_with_the_most_spin_in_its_sphere": {"r²SCAN": "In 20", "LAK": "In 20", "HSE06": "In 20"}, "nuclei,_which_are_any_H_and_the_atoms_with_the_most_spin_or_contact_density": [{"nucleus": "¹H of atom 173", "neighbours_(and_how_many_O_each_metal_has)": "In at 1.89 Å (4 O), In at 2.06 Å (5 O), In at 2.20 Å (5 O); nearest O at 2.48 and 2.66 Å", "spin_in_s,_p_and_d": {"r²SCAN": "0.006 0.000 0.000", "LAK": "0.005 0.000 0.000", "HSE06": "0.005 0.000 0.000"}, "isotropic_coupling_MHz": {"r²SCAN": 24.0, "LAK": 20.8, "HSE06": 19.1}, "principal_values_MHz": {"r²SCAN": [21.5, 21.9, 28.5], "LAK": [18.2, 18.6, 25.6], "HSE06": [16.3, 16.6, 24.3]}}, {"nucleus": "¹¹⁵In of atom 20", "neighbours": "O at 2.05, 2.22, 2.29, 2.36, 2.42 and 2.51 Å; nearest metal Zn at 3.04 Å", "from_the_defect_Å": 2.57, "in_the_perfect_film": "O at 2.10, 2.15, 2.15, 2.17, 2.36 and 2.36 Å; nearest metal Ga at 3.00 Å", "moved_from_there_Å": 0.39, "spin_in_s,_p_and_d": {"r²SCAN": "0.089 0.053 0.008", "LAK": "0.095 0.060 0.006", "HSE06": "0.103 0.054 0.009"}, "isotropic_coupling_MHz": {"r²SCAN": 2755, "LAK": 2659, "HSE06": 2897}, "principal_values_MHz": {"r²SCAN": [2697, 2697, 2872], "LAK": [2594, 2595, 2787], "HSE06": [2833, 2834, 3023]}}, {"nucleus": "¹¹⁵In of atom 29", "neighbours": "O at 2.07, 2.08, 2.15 and 2.26 Å; nearest metal Ga at 2.93 Å", "from_the_defect_Å": 2.93, "in_the_perfect_film": "O at 2.10, 2.16, 2.17, 2.19, 2.19 and 2.57 Å; nearest metal Ga at 3.03 Å", "moved_from_there_Å": 2.44, "spin_in_s,_p_and_d": {"r²SCAN": "0.062 0.067 0.013", "LAK": "0.065 0.078 0.011", "HSE06": "0.072 0.070 0.014"}, "isotropic_coupling_MHz": {"r²SCAN": 1919, "LAK": 1942, "HSE06": 1990}, "principal_values_MHz": {"r²SCAN": [1841, 1846, 2071], "LAK": [1856, 1860, 2110], "HSE06": [1906, 1910, 2155]}}, {"nucleus": "¹⁷O of atom 97", "neighbours_(and_how_many_O_each_metal_has)": "Ga at 1.88 Å (4 O), Zn at 2.01 Å (4 O), In at 2.38 Å (6 O), In at 2.51 Å (6 O)", "from_the_defect_Å": 3.45, "in_the_perfect_film": "Ga at 1.92 Å (4 O), Zn at 1.97 Å (4 O), In at 2.17 Å (6 O)", "moved_from_there_Å": 0.42, "spin_in_s,_p_and_d": {"r²SCAN": "0.010 0.085 0.000", "LAK": "0.010 0.088 0.000", "HSE06": "0.010 0.087 0.000"}, "isotropic_coupling_MHz": {"r²SCAN": -87, "LAK": -91, "HSE06": -88}, "principal_values_MHz": {"r²SCAN": [-70, -71, -120], "LAK": [-75, -76, -123], "HSE06": [-70, -71, -123]}}, {"nucleus": "¹⁷O of atom 161", "neighbours_(and_how_many_O_each_metal_has)": "Ga at 1.85 Å (4 O), In at 2.07 Å (4 O), In at 2.22 Å (5 O)", "from_the_defect_Å": 2.97, "in_the_perfect_film": "Ga at 1.82 Å (4 O), In at 2.17 Å (6 O), In at 2.18 Å (6 O)", "moved_from_there_Å": 0.31, "spin_in_s,_p_and_d": {"r²SCAN": "0.002 0.048 0.000", "LAK": "0.002 0.049 0.000", "HSE06": "0.002 0.048 0.000"}, "isotropic_coupling_MHz": {"r²SCAN": -18.3, "HSE06": -17.2}, "principal_values_MHz": {"r²SCAN": [-8.5, -8.6, -37.9], "LAK": [-10.7, -10.8, -38.9], "HSE06": [-7.4, -7.6, -36.7]}}, {"nucleus": "¹¹⁵In of atom 23", "neighbours": "O at 2.06, 2.16, 2.21, 2.29, 2.35, 2.40 and 2.48 Å; nearest metal Zn at 2.88 Å", "from_the_defect_Å": 4.09, "in_the_perfect_film": "O at 2.04, 2.08, 2.20, 2.23, 2.30 and 2.32 Å; nearest metal Zn at 3.08 Å", "moved_from_there_Å": 0.1, "spin_in_s,_p_and_d": {"r²SCAN": "0.005 0.002 0.001", "LAK": "0.004 0.002 0.001", "HSE06": "0.004 0.002 0.001"}, "isotropic_coupling_MHz": {"r²SCAN": 138, "LAK": 114, "HSE06": 119}, "principal_values_MHz": {"r²SCAN": [135, 135, 143], "LAK": [111, 111, 120], "HSE06": [116, 116, 125]}}, {"nucleus": "⁶⁹Ga of atom 51", "neighbours": "O at 1.82, 1.86, 1.88 and 1.93 Å; nearest metal In at 3.10 Å", "from_the_defect_Å": 3.34, "in_the_perfect_film": "O at 1.83, 1.86, 1.91 and 1.92 Å; nearest metal In at 3.00 Å", "moved_from_there_Å": 0.1, "spin_in_s,_p_and_d": {"r²SCAN": "0.002 0.000 0.002", "LAK": "0.001 0.000 0.002", "HSE06": "0.001 0.000 0.001"}, "isotropic_coupling_MHz": {"r²SCAN": 36.1, "LAK": 27.4, "HSE06": 26.0}, "principal_values_MHz": {"r²SCAN": [34.1, 35.5, 38.8], "LAK": [25.3, 26.5, 30.4], "HSE06": [24.2, 25.4, 28.3]}}], "ESR_pattern's_standard_deviation_mT": {"whole": {"r²SCAN": 345.2, "LAK": 338.4, "HSE06": 361.2}, "without_the_nucleus_that_adds_most": {"r²SCAN": 197.9, "LAK": 200.0, "HSE06": 205.0}}, "run_times": ["r²SCAN single point with spin, and hyperfine couplings, in VASP (174 atoms): 1,713 s on 16 vCPUs (AMD EPYC).", "LAK single point with spin, and hyperfine couplings, in VASP (174 atoms): 1,980 s on 16 vCPUs (AMD EPYC).", "HSE06 single point with spin, and hyperfine couplings, in VASP (174 atoms): 3,842 s on 32 vCPUs (AMD EPYC)."]}